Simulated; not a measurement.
{"formula": "Ti6Nb3Zn", "space_group": "P2_1/m", "property": "altermagnetism and spin splitting", "method": {"name": "r²SCAN", "program": "dft", "known_error": "Its classing of a given order agreed with a second analysis for all 137 antiferromagnets in our tests, so it is as sure as the calculated order and structure."}, "notes": ["In the calculated order, spins are opposed in all of the Ti2–Ti6 pairs at 3.11 Å and in none of the Ti2–Ti5 pairs at 3.12 Å. An element's sites are numbered as they come in the structure. The real crystal's pattern can be another.", "The remaining notes are on the crystal's structure and ground state.", "r²SCAN can give a metal moments that are too large, or that the real one lacks, and can choose the wrong order."], "values": {"is_altermagnet": false, "largest_spin_moment_within_a_sphere_μB": 0.86}, "structure": {"cell": {"a": 7.882, "b": 4.636, "c": 9.912, "beta": 107.66}, "sites": [["Ti", "2e", 0.0444, 0.25, 0.4028], ["Ti", "2e", 0.2534, 0.25, 0.9975], ["Ti", "2e", 0.3441, 0.25, 0.3066], ["Ti", "2e", 0.4425, 0.25, 0.6103], ["Ti", "2e", 0.6457, 0.25, 0.1964], ["Ti", "2e", 0.8599, 0.25, 0.8055], ["Nb", "2e", 0.1538, 0.25, 0.7051], ["Nb", "2e", 0.7342, 0.25, 0.4997], ["Nb", "2e", 0.9525, 0.25, 0.103], ["Zn", "2e", 0.5585, 0.25, 0.8964]], "relaxed_in": "r²SCAN", "starting_structure": "a calculated one from the Alexandria database"}, "ground_state": {"method": "r²SCAN", "program": "dft", "energy_above_hull_meV_per_atom": 59, "magnetic_order": "antiferromagnetic"}, "notes_on_the_results": {"notes": ["It isn't an altermagnet, since a translation takes one spin's atoms to the other's, which makes the two spins' bands the same at every k-point. None of the orders that were searched is one."]}}